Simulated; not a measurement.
{"formula": "YZr2Zn", "space_group": "P4mm", "property": "electric field gradients and quadrupole couplings", "method": {"name": "r²SCAN", "program": "dft", "known_error": "In our tests on 74 crystals, none a known magnet or with a U, 83 quadrupole couplings lay typically 10% from the measured ones, but small ones can be far off, and in four salts with nearly degenerate d orbitals Fe's Mössbauer splittings were mostly 1.6 to 3 times too large."}, "notes": ["The gradients are for atoms at rest. Vzz is the tensor's principal value of largest size. A coupling is the size of eQVzz/h, for the isotope's tabulated quadrupole moment Q (Stone, IAEA, INDC(NDS)-0833, 2021). A site's number counts its element's sites in the structure's order.", "The gradients are those of the magnetic state, whose order, uneven filling of the orbitals or slight distortion can give a site a gradient or an asymmetry that the structure's symmetry forbids. Where it makes a site's atoms differ, the largest is given. An NQR line leaves out the hyperfine field of that order, which would split it."], "caution": "Some of these results are doubtful; see the notes after them.", "structure": {"cell": {"a": 3.352, "c": 8.238}, "sites": [["Y", "1a", 0, 0, 0], ["Zr", "1a", 0, 0, 0.4402], ["Zr", "1b", 0.5, 0.5, 0.6922], ["Zn", "1b", 0.5, 0.5, 0.2397]], "relaxed_in": "r²SCAN", "starting_structure": "a calculated one from the Alexandria database"}, "values": {"sites": {"Y": {"Vzz_1e21_V_per_m2": -4.72, "asymmetry": 0.0}, "Zr1": {"Vzz_1e21_V_per_m2": 2.71, "asymmetry": 0.0, "isotope": "91Zr", "quadrupole_coupling_size_MHz": 11.5, "highest_NQR_line_MHz": 3.46}, "Zr2": {"Vzz_1e21_V_per_m2": -0.4, "asymmetry": 0.0, "isotope": "91Zr", "quadrupole_coupling_size_MHz": 1.7, "highest_NQR_line_MHz": 0.51}, "Zn": {"Vzz_1e21_V_per_m2": -0.94, "asymmetry": 0.0, "Vzz_axis": "along c", "isotope": "67Zn", "quadrupole_coupling_size_MHz": 2.76, "highest_NQR_line_MHz": 0.829}}}, "ground_state": {"method": "r²SCAN", "program": "dft", "energy_above_hull_meV_per_atom": 80, "magnetic_order": "ferromagnetic", "kind_of_order_is_decided_in_this_method": false}, "notes_on_the_results": {"notes": ["At Y, Zr1 and Zr2, a coarser mesh of k-points may change the gradient by up to a quarter, or by 0.04 × 10²¹ V/m² where it is small.", "The remaining notes are on the crystal's structure and ground state.", "The magnetic order is undecided, since the lowest states are too close to rank with confidence. DFT often gives a metal weak moments that the real one lacks, so this one's may not be real."]}, "run_times": {"this_property": ["r²SCAN single point with electric field gradients, 2 runs (4 atoms, spin-polarised): 54 s (4,046 k-points) and 61 s (10,976 k-points) on 16 vCPUs."]}}